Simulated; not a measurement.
{"formula": "MgCdTe2", "space_group": "Cm", "property": "surface energy and band edges", "of": {"face": "(0 0 1)", "terminations": ["half a plane of Cd, with Te at 1.50 Å and Cd at 1.97 Å beneath it as cut", "half a plane of Cd, with Te at 0.50 Å and Mg at 1.93 Å beneath it as cut"]}, "method": {"name": "r²SCAN+rVV10 on a slab", "program": "dft"}, "notes": ["The cut leaves half of one plane on each side, and a face that ends in a whole plane can have very different values.", "The cut breaks 8.6 Cd–Te (2.82 to 2.83 Å) bonds per nm², for the two new faces together.", "The slab's two sides differ, so its energy and stress are their means, and any pair of numbers is in the order of the terminations.", "The slab is bare and stoichiometric. A learned potential (PET-OMat) chose its cut.", "The values leave out spin–orbit coupling.", "The remaining notes are on the crystal's structure and ground state.", "The gap in r²SCAN+rVV10 is typically 20 to 30% too narrow, by our tests.", "With spin–orbit coupling a gap in r²SCAN+rVV10 is usually too narrow, so it needn't be nearer the real one than the gap without."], "caution": "Some of these results are doubtful; see the notes after them.", "structure": {"cell": {"a": 15.197, "b": 4.586, "c": 7.92, "beta": 100.07}, "sites": [["Mg", "2a", 0, 0, 0], ["Mg", "2a", 0.2507, 0, 0.7508], ["Cd", "2a", 0.5011, 0, 0.5003], ["Cd", "2a", 0.7504, 0, 0.2471], ["Te", "2a", 0.065, 0, 0.6922], ["Te", "2a", 0.3123, 0, 0.4398], ["Te", "2a", 0.5613, 0, 0.1826], ["Te", "2a", 0.814, 0, 0.9322]], "relaxed_in": "r²SCAN+rVV10", "starting_structure": "a calculated one from the Alexandria database", "slab": {"atoms": 48, "thickness_A": 23.4, "surface_cell": {"a": 7.94, "b": 9.17, "gamma": 106.8}}}, "values": {"mean_surface_energy_J_per_m2": null, "ionisation_energy_eV": null, "electron_affinity_eV": null}, "ground_state": {"method": "r²SCAN+rVV10", "program": "dft", "energy_above_hull_meV_per_atom": 2, "magnetic_order": "none"}, "notes_on_the_results": {"notes": ["As cut, the slab has an electric field inside, from a polar cut or from charge that passes between its sides, and it wasn't relaxed. Another termination of this face needn't have one. Such a field tilts a slab's levels, and makes its energy depend on its thickness. So its figures are unreliable, and none is given as a value."], "on_the_method": {"known_error": "None applies, since it gives no value."}}, "run_times": {"this_property": ["The learned potential PET-OMat, first guess at the structure, which DFT may not use (8 atoms): 11 s on 4 vCPUs (AMD EPYC).", "The learned potential PET-OMat, screening and relaxations of candidate slabs, 5 runs (at most 128 atoms): from 26 s (1 face) to 2.9 min (16 faces) on 16 vCPUs (Intel Xeon), summing to 5.5 min.", "r²SCAN+rVV10 relaxation in a fixed cell, 6 runs (cell with vacuum): from 39 s (40 atoms, 4 k-points, 4 steps) to 1.7 min (64 atoms, 6 k-points, 5 steps) on 16 vCPUs (AMD EPYC), summing to 7.0 min.", "r²SCAN+rVV10 single point, 25 runs: from 12 s (16 atoms, 36 k-points) to 3.1 min (48 atoms, 42 k-points, cell with vacuum) on 16 vCPUs (AMD EPYC), summing to 27 min.", "r²SCAN+rVV10 single point, 5 runs: from 15 s (8 atoms, 55 k-points) to 41 s (40 atoms, 2 k-points, cell with vacuum) on 4 vCPUs (AMD EPYC), summing to 1.9 min.", "r²SCAN+rVV10 single point with band energies, 3 runs (64 atoms, cell with vacuum): from 2.2 min (5 k-points, bands at 13 k-points) to 3.6 min (6 k-points, bands at 17 k-points) on 16 vCPUs (AMD EPYC), summing to 9.0 min.", "r²SCAN+rVV10 single point with band energies, 2 runs (8 atoms, 36 k-points, bands at 1 k-point): 11 s each on 4 vCPUs (AMD EPYC).", "HSE06 single point with band energies (8 atoms, 36 k-points, bands at 1 k-point): 15 s on 16 vCPUs (AMD EPYC).", "HSE06 single point, 3 runs (40 atoms, cell with vacuum): from 67 s (2 k-points) to 2.3 min (3 k-points) on 16 vCPUs (AMD EPYC), summing to 4.7 min.", "Together these used 14 vCPU-hours.", "These runs were for 8 cuts of its faces together."]}}